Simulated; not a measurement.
{"formula": "Pa2MoSi2", "space_group": "P4/mbm", "property": "electric field gradients and quadrupole couplings", "method": {"name": "r²SCAN", "program": "dft", "known_error": "In our tests on 74 crystals, 83 quadrupole couplings of various elements lay typically 10% from the measured ones, and within 25% four times in five, though small ones can be far off."}, "notes": ["The gradients are for atoms at rest. Vzz is the tensor's principal value of largest size. A coupling is the size of eQVzz/h, for the isotope's tabulated quadrupole moment Q (Stone, IAEA, INDC(NDS)-0833, 2021).", "Spin–orbit coupling is left out, which can move the gradients at and beside Pa. In our tests it moved some heavy elements' by next to nothing, and Bi's in Bi₂Se₃ by over half.", "The remaining notes are on the crystal's structure and ground state.", "Few compounds of Pa have been made, so a missing competing phase is likelier than usual.", "DFT can miss strong correlation in the 5f bands of protactinium, so the real states at the Fermi level may be quite different."], "caution": "Some of these results are doubtful; see the notes after them.", "structure": {"cell": {"a": 6.743, "c": 4.293}, "sites": [["Pa", "4g", 0.1771, 0.6771, 0], ["Mo", "2b", 0, 0, 0.5], ["Si", "4h", 0.3731, 0.8731, 0.5]], "relaxed_in": "r²SCAN", "starting_structure": "a calculated one from the Alexandria database"}, "values": {"sites": {"Pa": {"Vzz_1e21_V_per_m2": null}, "Mo": {"Vzz_1e21_V_per_m2": 13.3, "asymmetry": 0.0, "Vzz_axis": "along c", "isotope": "95Mo", "quadrupole_coupling_size_MHz": 7.08, "highest_NQR_line_MHz": 2.13}, "Si": {"Vzz_1e21_V_per_m2": 2.02, "asymmetry": 0.39}}}, "ground_state": {"method": "r²SCAN", "program": "dft", "energy_above_hull_meV_per_atom": 42, "magnetic_order": "none"}, "notes_on_the_results": {"notes": ["In 10²¹ V/m², Vzz comes out as −15.4 (asymmetry 0.14) at Pa. That isn't given as a value, since the f shell may be partly filled, and this calculation can't be relied on for which of its orbitals are filled.", "By Löwdin's projections, Mo's d orbitals hold 5.30 electrons, and dxy + dx²−y² − (dxz + dyz)/2 − dz² is −0.03, with z along the axis of Vzz. These counts move charge from anions to cations, so they compare only between sites with like neighbours, and to about 0.03 electron. A positive imbalance makes Vzz more positive, but uneven p orbitals, which aren't counted, often outweigh it.", "At Si, a coarser mesh of k-points may change the gradient by up to a quarter, or by 0.04 × 10²¹ V/m² where it is small.", "The remaining notes are on the crystal's structure and ground state.", "The crystal lies 42 meV per atom above another structure of this formula, one built by analogy with a form of Pa₂OsSi₂, in space group Immm."]}, "run_times": {"this_property": ["r²SCAN single point with electric field gradients, 2 runs (10 atoms): 29 s (980 k-points) and 42 s (2,106 k-points) on 16 vCPUs (Intel Xeon).", "r²SCAN single point (10 atoms, 448 k-points): 21 s on 4 vCPUs (AMD EPYC).", "Together these used 20 vCPU-minutes."]}}